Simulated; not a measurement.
{"formula": "RbMnSbCl6", "space_group": "P312", "property": "Mössbauer parameters", "of": {"nucleus": "121Sb"}, "method": {"name": "r²SCAN+rVV10", "program": "dft", "known_error": "In our tests its isomer shifts missed 16 measured ones by 0.5 mm/s on average, and its quadrupole couplings missed 83 measured ones of various elements, three of them Sb's, by 10% in the median."}, "notes": ["The parameters are for atoms at rest. Velocities are for the γ ray of 37.13 keV. They are calculated without the U, on the structure and in the magnetic order that r²SCAN+U+rVV10 gave. The coupling is eQVzz, for the ground level's tabulated quadrupole moment Q of −543 mb (Stone, IAEA, INDC(NDS)-0833, 2021).", "The hyperfine field rests on the calculated magnetic order, leaves out its orbital and dipolar parts, and isn't given as a value. At Sb in Pd₂MnSb it was 15% too large (Phys. Rev. C 13, OSTI 7362589).", "The isomer shift is against InSb, from the density at the nucleus by a straight line that is fitted to the measured shifts of 16 sites. In our tests that line put InSb itself at +0.47 mm/s, and not at zero. How well it ranks similar crystals hasn't been tested.", "Spin–orbit coupling is left out, which can move the gradients at and beside Sb. In our tests it moved some heavy elements' by next to nothing, and Bi's in Bi₂Se₃ by over half.", "The gradients are those of the magnetic state, whose order, uneven filling of the orbitals or slight distortion can give a site a gradient or an asymmetry that the structure's symmetry forbids.", "The remaining notes are on the crystal's structure and ground state.", "In our tests on five chlorides and bromides, the gap in r²SCAN with a U was up to 1.5 eV too narrow.", "With spin–orbit coupling a gap in r²SCAN+U+rVV10 is usually too narrow, so it needn't be nearer the real one than the gap without.", "r²SCAN+U+rVV10 can choose the wrong magnetic order, or give one to a crystal that really has none."], "caution": "The crystal's structure or ground state is in some doubt; see the notes after the results.", "structure": {"cell": {"a": 6.77, "c": 7.025}, "sites": [["Rb", "1a", 0, 0, 0], ["Mn", "1d", "1/3", "2/3", 0.5], ["Sb", "1f", "2/3", "1/3", 0.5], ["Cl", "6l", 0.0132, 0.3792, 0.7118]], "relaxed_in": "r²SCAN+U+rVV10 (U = 1.7 eV on Mn)", "starting_structure": "a calculated one from the Alexandria database"}, "values": {"sites": {"Sb": {"isomer_shift_mm_per_s": -10.84, "quadrupole_coupling_mm_per_s": -0.11, "Vzz_1e21_V_per_m2": 0.26, "asymmetry": 0.06, "Vzz_axis": "along c", "contact_hyperfine_field_T": null}}}, "ground_state": {"method": "r²SCAN+U+rVV10", "program": "dft", "energy_above_hull_meV_per_atom": 43, "magnetic_order": "antiferromagnetic", "kind_of_order_is_decided_in_this_method": false}, "notes_on_the_results": {"notes": ["At Sb the calculation gives a contact hyperfine field of size 1.9 T.", "By Löwdin's projections, Sb's valence shell holds 1.97 s and 1.90 p electrons, of which the p orbital along the axis of Vzz holds 0.63 electrons, and the two across it 0.64 each on average. These counts move charge from anions to cations, so they compare only between sites with like neighbours, and to about 0.03 electron. In our tests an imbalance of under 0.2 electron followed the gradient poorly. In a few test crystals an s electron was worth about −19 mm/s of shift, and a p electron +1.", "The remaining notes are on the crystal's structure and ground state.", "The magnetic order is undecided, since the lowest states are too close to rank with confidence.", "The gap depends on the order: in r²SCAN+U+rVV10 and on the same k-points, another state, with a net moment of 5.0 μB per formula unit, has a gap that is 0.06 eV narrower."]}, "run_times": {"this_property": ["r²SCAN+rVV10 single point, 2 runs (18 atoms, spin-polarised): 21 s (24 k-points) and 31 s (80 k-points) on 16 vCPUs (Intel Xeon).", "r²SCAN+rVV10 single point with electric field gradients (18 atoms, 80 k-points, spin-polarised): 42 s on 16 vCPUs (Intel Xeon).", "r²SCAN+rVV10 single point (18 atoms, 80 k-points, spin-polarised): 77 s on 16 vCPUs (Intel Xeon).", "Together these used 46 vCPU-minutes."]}}